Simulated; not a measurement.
{"material": "amorphous TiO₂", "defect": "interstitial Ca", "method": "These results are calculated by density functional theory, in the hybrid HSE06 unless a key names another functional. The film is modelled by 6 periodic cells, with no surface, which were chosen from 8 for a low energy and a wide gap. First the learned potential PET-MAD-S 1.6 quenched them from the melt at about 50 K/ps, with springs to keep hot anions from pairing. r²SCAN then aged each by keeping whichever of over 100 local disturbances lowered it, and r²SCAN+rVV10 relaxed it to zero stress. Plain r²SCAN then relaxed its atoms once more. Each site is a random hollow of a cell. The film only relaxes about the defect, and isn't melted or annealed with it, so an impurity that was there during growth may be bonded otherwise. The search can move the defect by a bond or more, and to another place at each charge. Our plane-wave PAW DFT code relaxed each charge at fixed volume and spin, first in r²SCAN (500 eV) from distorted starts and from the neighbouring charges' structures, and then in HSE06 (450 eV) from the best of those, at Γ. Spin–orbit coupling and zero-point motion are left out. Charged cells have Kumagai and Oba's correction, and vertical levels that of Gake et al., both in our own code, with the film's dielectric constants from perturbation theory in r²SCAN, at Γ in one to three of its cells.", "known_error": "In our tests, mostly on vacancies, H and main-group guests in oxides and nitrides, a site's thermodynamic level in HSE06 moved by 0.05 eV in VASP at the same structures (root mean square), by 0.2 in a cell four times as large, and by 0.2 with 60% more starts, which moved a mean of six sites by 0.1. Most hardly moved, and a few by 1 eV or more. Those starts moved HSE06's vertical levels by 0.4 eV, and formation energies in both HSE06 and r²SCAN by 0.2, apart from two sites in Si₃N₄. Where we compared them, HSE06's gaps of such cells lay from about 1.5 eV under measured ones (SiO₂ and AlN) to about 1 over (Nb₂O₅), so whether a level near an edge is in a real film's gap isn't settled.", "check_against_measurements": "In HSE06, eleven vertical levels in amorphous oxides were 0.9 eV from measured absorption, photoemission and detrapping energies (root mean square), which misses our bar of 0.6, though an absorption also has the attraction that these leave out. The error in a change was 1.2 eV, against 2.1 for predicting none. HSE06's thermodynamic levels in two silicate glasses failed against redox potentials in melts: under 80% of pairs were in order, and changes were worse than predicting none. A melt compensates each charge and these cells don't, and the errors follow the defect's charge, by about 1 eV for each unit.", "definitions": "A level is the Fermi level at which two relaxed charges are equal in energy, whatever barrier lies between them. A vertical level keeps the atoms of its first charge, and has no attraction between electron and hole. Each method's edges are its own highest filled and lowest empty levels of the same cell with nothing added. They can be tail states, and they and the film's own traps can lie on the miscoordinated atoms that a fast quench leaves. U is the level at which a charge gains an electron less that at which it loses one. It is given only at sites where every carrier is on or beside the defect, and the spin on the Ca changes in both steps with no bond between anions made or broken, so its mean needn't be the difference of the mean levels. A carrier counts as spread if under about half of it lies in a sphere of 15 atoms' volume. So small a cell can't hold a shallow, hydrogen-like state. A state with no unpaired electron is spin-restricted. Each method has its own state of each charge, which is the lowest that it found, except that one with a spread carrier has to be 0.7 eV lower to count, and one with a carrier trapped elsewhere 0.5 eV. Charges that weren't tried can be lower, as the film itself can trap further carriers. A bond is any contact within 0.45 Å of the covalent radii's sum that no third atom bridges at over 80°. Formation energies have the Fermi level at the method's own valence edge, and exchange atoms with fcc Ca. They leave out what the glass itself gained, where undoing the defect shows a gain. If the Ca held all the change, its formal valence would be the charge.", "charges_tried": ["+2", "+1", "0"], "sites": 6, "levels": [{"charges": "+2/+1", "above_valence_edge_in_hse06_ev": {"mean": 3.45, "standard_deviation": 0.14, "sites": 6}, "below_conduction_edge_in_hse06_ev": {"mean": 0.79, "standard_deviation": 0.12, "sites": 6}, "above_valence_edge_by_site_in_hse06_ev": [3.56, 3.51, 3.54, 3.22, 3.51, 3.34], "above_valence_edge_in_r2scan_ev": {"mean": 2.77, "standard_deviation": 0.06, "sites": 6}, "notes_on_hse06": ["At all 6 sites a carrier lies mainly on the film's atoms beyond the defect's first neighbours at charge +1, in a trap that the film has anyway or that the defect made."]}, {"charges": "+1/0", "above_valence_edge_in_hse06_ev": {"mean": 3.59, "standard_deviation": 0.12, "sites": 6}, "below_conduction_edge_in_hse06_ev": {"mean": 0.65, "standard_deviation": 0.11, "sites": 6}, "above_valence_edge_by_site_in_hse06_ev": [3.6, 3.53, 3.69, 3.59, 3.74, 3.41], "above_valence_edge_in_r2scan_ev": {"mean": 2.94, "standard_deviation": 0.08, "sites": 6}, "notes_on_hse06": ["At all 6 sites a carrier lies mainly on the film's atoms beyond the defect's first neighbours at charge +1 and 0, in a trap that the film has anyway or that the defect made."]}], "states_in_hse06": [{"charge": "+2", "sites_where_it_is_the_lowest_of_the_charges_tried_somewhere_in_the_gap": 6, "sites_by_unpaired_electrons": {"0": 6}, "bonds_of_the_added_Ca": {"O": {"mean_number": 6.0, "mean_length_angstrom": 2.4}}, "formation_energy_in_r2scan_ev": {"mean": -9.12, "standard_deviation": 0.91, "sites": 6}}, {"charge": "+1", "sites_by_where_its_carriers_lie": {"some trapped elsewhere in the film": 6}, "sites_where_it_is_the_lowest_of_the_charges_tried_somewhere_in_the_gap": 6, "sites_by_unpaired_electrons": {"1": 6}, "sites_by_element_with_most_spin": {"Ti": 6}, "spin_on_the_added_Ca_where_the_state_has_unpaired_electrons": {"mean": 0.0, "standard_deviation": 0.01, "sites": 6}, "bonds_of_the_added_Ca": {"O": {"mean_number": 6.3, "mean_length_angstrom": 2.42}}, "formation_energy_in_r2scan_ev": {"mean": -6.35, "standard_deviation": 0.86, "sites": 6}}, {"charge": "0", "sites_by_where_its_carriers_lie": {"some trapped elsewhere in the film": 6}, "sites_where_it_is_the_lowest_of_the_charges_tried_somewhere_in_the_gap": 6, "sites_by_unpaired_electrons": {"2": 6}, "sites_by_element_with_most_spin": {"Ti": 6}, "spin_on_the_added_Ca_where_the_state_has_unpaired_electrons": {"mean": 0.0, "standard_deviation": 0.01, "sites": 6}, "bonds_of_the_added_Ca": {"O": {"mean_number": 6.3, "mean_length_angstrom": 2.42}}, "formation_energy_in_r2scan_ev": {"mean": -3.41, "standard_deviation": 0.82, "sites": 6}}], "film": {"cells": 6, "atoms_in_a_cell": {"O": 72, "Ti": 36}, "atoms_of_all_its_cells_by_number_of_bonds_in_r2scan": {"O": {"2": 92, "3": 292, "4": 48}, "Ti": {"4": 3, "5": 57, "6": 137, "7": 19}}, "density_in_r2scan_rvv10_g_per_cm3": 3.85, "static_dielectric_constant_in_r2scan": 33.0, "electronic_dielectric_constant_in_r2scan": 5.6, "gap_in_hse06_ev": 4.24, "gap_in_r2scan_ev": 2.98, "cells_found_to_trap_one_hole_stably_with_nothing_added_in_hse06": "6 of 6", "level_of_that_hole_above_valence_edge_in_hse06_ev": {"mean": 1.12, "standard_deviation": 0.08, "sites": 6}, "cells_found_to_trap_one_electron_stably_with_nothing_added_in_hse06": "6 of 6", "level_of_that_electron_above_valence_edge_in_hse06_ev": {"mean": 3.54, "standard_deviation": 0.08, "sites": 6}}, "run_times": ["a batch of r²SCAN relaxations in our DFT code, 73 runs (108 to 109 atoms): 12 to 1,138 s each on 16 vCPUs (AMD EPYC).", "a batch of HSE06 relaxations in our DFT code, 36 runs (108 to 109 atoms): 41 to 977 s each on 16 vCPUs (AMD EPYC)."]}